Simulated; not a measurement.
{"formula": "MgPt6Cu", "space_group": "Fm-3m", "property": "electric field gradients and quadrupole couplings", "method": {"name": "r²SCAN", "program": "dft", "known_error": "These runs use's own PAW data, which differ from the ground state's."}, "notes": ["The gradients are for atoms at rest. Vzz is the tensor's principal value of largest size.", "Spin–orbit coupling is left out, which can move the gradients at and beside Pt. In our tests it moved some heavy elements' by next to nothing, and Bi's in Bi₂Se₃ by over half.", "We haven't compared a gradient at Pt with measurement, so the known error doesn't cover it."], "caution": "Some of these results are doubtful; see the notes after them.", "values": {"sites": {"Mg": {"Vzz_1e21_V_per_m2": 0.0}, "Pt": {"Vzz_1e21_V_per_m2": 9.17, "asymmetry": 0.91, "Vzz_axis": "along ⟨110⟩ (towards a neighbouring Mg)"}, "Cu": {"Vzz_1e21_V_per_m2": 0.0}}}, "structure": {"cell": {"a": 7.797}, "sites": [["Mg", "4a", 0, 0, 0], ["Pt", "24d", 0, 0.25, 0.25], ["Cu", "4b", 0.5, 0.5, 0.5]], "relaxed_in": "r²SCAN", "starting_structure": "a calculated one, made by putting other elements into a structure from the Materials Project or the Crystallography Open Database and relaxing it with the learned potential PET-OMat"}, "ground_state": {"method": "r²SCAN", "program": "dft", "energy_above_hull_meV_per_atom": 11, "magnetic_order": "none"}, "notes_on_the_results": {"notes": ["By Löwdin's projections in the DFT code, Pt's d orbitals hold 9.06 electrons, and dxy + dx²−y² − (dxz + dyz)/2 − dz² is −0.07, with z along the axis of Vzz. These counts move charge from anions to cations, so they compare only between sites with like neighbours, and to about 0.03 electron. A positive imbalance makes Vzz more positive, but uneven p orbitals, which aren't counted, often outweigh it.", "The gradient at Pt is what is left of large parts that cancel.", "Where the asymmetry is near 1, Vzz's sign and axis say little.", "The remaining notes are on the crystal's structure and ground state.", "Another structure of this formula, one from Alexandria in space group P4/mmm, lies 11 meV per atom below the crystal."]}, "run_times": {"this_property": ["r²SCAN single point with electric field gradients (8 atoms, 15×15×15 k-mesh): 38 s on 4 vCPUs (Intel Xeon).", "r²SCAN single point with electric field gradients on a coarser k-mesh as a check (8 atoms, 12×12×12 k-mesh): 31 s on 4 vCPUs (Intel Xeon).", "r²SCAN single point (8 atoms, 9×9×9 k-mesh): 13 s on 4 vCPUs (AMD EPYC).", "Together these used 5.5 vCPU-minutes."]}}